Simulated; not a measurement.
{"formula": "Rb3Na(TeO3)2", "space_group": "P-3m1", "property": "spin–orbit splittings at the band edges", "method": {"name": "r²SCAN with spin–orbit coupling", "program": "dft", "known_error": "In our tests on 11 semiconductors with no atom heavier than tellurium, r²SCAN's split-off energies were typically 5% under the measured ones (in Carrier and Wei, arXiv:cond-mat/0403409), while its gaps are usually too narrow, and its spin splittings have had only one test against measurement (Sakano et al., arXiv:1205.3005)."}, "notes": ["The bands, and so the gap, were made self-consistent with spin–orbit coupling, with no atom moved.", "The crystal has an inversion, which with time reversal keeps every level twofold, so no band's spins are split.", "Coordinates of k are in the reciprocal axes of the conventional cell.", "The remaining notes are on the crystal's structure and ground state.", "The gap in r²SCAN is typically 20 to 30% too narrow, by our tests."], "values": {"r²SCAN_gap_without_the_coupling_eV": 3.72, "r²SCAN_gap_with_the_coupling_eV": 3.72, "valence_top_at": "near k = (0, 0, 0.33)", "conduction_bottom_at": "K", "valence_spin_splitting_meV": 0, "valence_spin_splitting_coefficient_α_eV_Å": 0, "conduction_spin_splitting_meV": 0, "conduction_spin_splitting_coefficient_α_eV_Å": 0}, "structure": {"cell": {"a": 6.237, "c": 7.412}, "sites": [["Rb", "1a", 0, 0, 0], ["Rb", "2d", "1/3", "2/3", 0.3591], ["Na", "1b", 0, 0, 0.5], ["Te", "2d", "1/3", "2/3", 0.8223], ["O", "6i", 0.1801, 0.8199, 0.7091]], "relaxed_in": "r²SCAN", "starting_structure": "a calculated one from the Alexandria database"}, "ground_state": {"method": "r²SCAN", "program": "dft", "energy_above_hull_meV_per_atom": 18, "magnetic_order": "none"}, "notes_on_the_results": {"notes": ["Without the coupling, neither edge is a threefold level that lies clear of the other bands, so no split-off energy is given."]}, "run_times": {"this_property": ["r²SCAN+SOC single point with band energies (12 atoms, 36 k-points, with a search for the band edges over many further k-points): 16 s on 16 vCPUs (Intel Xeon)."]}}